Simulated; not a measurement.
{"formula": "CsPOS2", "space_group": "Immm", "property": "electric field gradients and quadrupole couplings", "method": {"name": "r²SCAN+rVV10", "program": "dft", "known_error": "In our tests on 74 crystals, 83 quadrupole couplings of various elements lay typically 10% from the measured ones, and within 25% four times in five, though small ones can be far off."}, "notes": ["The gradients are for atoms at rest. Vzz is the tensor's principal value of largest size. A coupling is the size of eQVzz/h, for the isotope's tabulated quadrupole moment Q (Stone, IAEA, INDC(NDS)-0833, 2021).", "The remaining notes are on the crystal's structure and ground state.", "The gap in r²SCAN+rVV10 is typically 20 to 30% too narrow, by our tests."], "caution": "Some of these results are doubtful; see the notes after them.", "structure": {"cell": {"a": 6.91, "b": 9.009, "c": 9.172}, "sites": [["Cs", "4i", 0, 0, 0.2522], ["P", "4g", 0, 0.3643, 0], ["O", "4j", 0.5, 0, 0.3765], ["S", "8n", 0.2434, 0.2539, 0]], "relaxed_in": "r²SCAN+rVV10", "starting_structure": "a calculated one, made by putting other elements into a structure from the Materials Project or the Crystallography Open Database and relaxing it with the learned potential PET-OMat"}, "values": {"sites": {"Cs": {"Vzz_1e21_V_per_m2": 0.95, "asymmetry": 0.91, "isotope": "133Cs", "quadrupole_coupling_size_MHz": 0.079, "highest_NQR_line_MHz": 0.015}, "P": {"Vzz_1e21_V_per_m2": -6.7, "asymmetry": 0.8}, "O": {"Vzz_1e21_V_per_m2": 11.1, "asymmetry": 0.81, "Vzz_axis": "along b", "isotope": "17O", "quadrupole_coupling_size_MHz": 6.88, "highest_NQR_line_MHz": 1.88}, "S": {"Vzz_1e21_V_per_m2": 17.7, "asymmetry": 0.31, "isotope": "33S", "quadrupole_coupling_size_MHz": 29.8, "highest_NQR_line_MHz": 15.1}}}, "ground_state": {"method": "r²SCAN+rVV10", "program": "dft", "energy_above_hull_meV_per_atom": 42, "magnetic_order": "none"}, "notes_on_the_results": {"notes": ["By Löwdin's projections, O's p orbital along the axis of Vzz holds 1.45 electrons, and the two across it 1.76 each on average. These counts move charge from anions to cations, so they compare only between sites with like neighbours, and to about 0.03 electron. In our tests such counts followed large changes of a gradient, but not always those of about 10%.", "Where the asymmetry is near 1, Vzz's sign and axis say little."]}, "run_times": {"this_property": ["r²SCAN+rVV10 single point with electric field gradients (10 atoms, 144 k-points): 19 s on 4 vCPUs (Intel Xeon).", "r²SCAN+rVV10 single point (10 atoms, 144 k-points): 43 s on 4 vCPUs (Intel Xeon).", "Together these used 4.1 vCPU-minutes."]}}